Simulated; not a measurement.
{"formula": "Li2FeScO4", "space_group": "Imma", "property": "orbital make-up of the electronic states", "method": {"name": "r²SCAN+U (U = 2.5 eV on Fe), with Löwdin's projections of the states", "program": "our DFT code", "known_error": "In our tests on eleven compounds of Cr to Ni, VASP's U, which acts on other orbitals than our DFT code's, gave the d states 1 to 9 points more of the valence edge, in one made the lowest empty state another band's, and moved the d states' centre up by up to 0.4 eV and the anion's p down by up to 0.6 in the five where those were compared, while another choice of orbitals often changes a share by 10 to 60% of itself."}, "notes": ["Our DFT code projects the states on free atoms' orbitals, made orthogonal by Löwdin's method, and our own script averages over energy, so counts and shares are approximate.", "A shell's centre is the mean energy of the middle 80% of its filled states, over all its element's atoms, and its marks are the means around their 10% and 90% points. Its count includes its share of the bonds, so a formally empty shell has one too.", "What a shell has below the lowest energy that is counted, as in the 2s bands of N, O and F, is left out, so its count can be short.", "Energies are from the valence-band top, and states are counted down to −12 eV. A shell may have gaps between its marks, so its centre is a mean and needn't be a level. Weight in a distant band can pull a mark far out, and the centre too.", "The U lowers the filled states of the shell that it acts on and raises the empty ones, so these figures depend on its size.", "The shares of the highest filled and the lowest empty state are means over any states that are degenerate with them. Those within 0.3 eV can differ, since a flatter band nearby can outweigh that state.", "The rest of the states lies in shells that aren't named, such as most elements' outer s, or in no orbital, as between the atoms. Most metals' empty p shells aren't projected on, so their neighbours' counts and shares take in part of that weight.", "The d shell of Sc is wide enough to take in part of the neighbours' states, so its weight in the filled states can be too high.", "The remaining notes are on the crystal's structure and ground state.", "In our tests on oxides, the gap in r²SCAN with a U missed measured ones by 0.5 eV on average, and was about as often too wide as too narrow.", "r²SCAN+U can choose the wrong magnetic order, or give one to a crystal that really has none."], "values": {"filled_shells": {"Fe 3d": {"electrons_per_atom": 5.7, "centre_eV": -5.68, "lower_mark_eV": -6.8, "upper_mark_eV": -1.9}, "Sc 3d": {"electrons_per_atom": 1.3, "centre_eV": -3.02, "lower_mark_eV": -4.6, "upper_mark_eV": -1.7}, "O 2p": {"electrons_per_atom": 5.2, "centre_eV": -2.44, "lower_mark_eV": -4.4, "upper_mark_eV": -0.8}}, "shares_within_0.3_eV_of_the_valence_band_top_percent": {"O 2p": 79, "Fe 3d": 17, "Sc 3d": 1, "the rest": 3}, "shares_within_0.3_eV_of_the_conduction_band_bottom_percent": {"Fe 3d": 88, "O 2p": 6, "Sc 3d": 4, "the rest": 1}, "shares_of_the_highest_filled_state_percent": {"O 2p": 80, "Fe 3d": 17, "Sc 3d": 2, "the rest": 1}, "shares_of_the_lowest_empty_state_percent": {"Fe 3d": 90, "Sc 3d": 4, "O 2p": 3, "the rest": 2}}, "structure": {"cell": {"a": 5.966, "b": 6.103, "c": 8.48}, "sites": [["Li", "4a", 0, 0, 0], ["Li", "4c", 0.25, 0.25, 0.25], ["Fe", "4d", 0.25, 0.25, 0.75], ["Sc", "4b", 0, 0, 0.5], ["O", "8h", 0, 0.0182, 0.7471], ["O", "8i", 0.2397, 0.25, 0.5081]], "relaxed_in": "r²SCAN+U (U = 2.5 eV on Fe)", "starting_structure": "a calculated one, made by putting other elements into a structure from the Materials Project or the Crystallography Open Database and relaxing it with the learned potential PET-OMat"}, "ground_state": {"method": "r²SCAN+U", "program": "our DFT code", "energy_above_hull_meV_per_atom": 47, "magnetic_order": "antiferromagnetic"}, "run_times": {"this_property": ["Our DFT code, r²SCAN+U single point with density of states (32 atoms, 60 k-points, 630-point k-mesh for the density of states, spin-polarised): 2.0 min on 16 vCPUs (Intel Xeon)."]}}